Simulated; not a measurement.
{"formula": "Cr4Rh3Ir2", "space_group": "C2/m", "property": "magnetic ground state among collinear orders", "method": {"name": "r²SCAN", "program": "dft", "known_error": "On metals of V to Ni other than oxides and halides in our tests, it told rightly whether a magnet has a net moment or is an antiferromagnet in 82 of 96, made strong magnets' net moments 14% too large on average, and gave moments to 13 of 22 that have no magnetic order. Its competing phases and elements may have used any of our builds. Put on one zero, their energies agreed within 0.13 meV per atom in nine of ten, but about one magnetic run in fifty ended in another state."}, "notes": ["The moments are spins alone, and a site's is that within a sphere whose radius is about 0.4 of its atom's shortest bond.", "A label such as Cr1 counts that element's sites, in the structure's order.", "The values with spin–orbit coupling rest on a further run, with no atom moved and the spins started along c. All the others leave it out.", "r²SCAN puts the magnetic metals Cr, Fe and Co too low in energy beside many of their compounds, so one that has been made can seem unstable, most of all where that element is among its competing phases.", "Plain r²SCAN's moments in the antiferromagnetic metals that we tested were about right where the measured ones are large, but 1 to 2 μB too high where those are about 2 μB or less. Plain r²SCAN also gives moments, small or large, to many metals that have no magnetic order.", "r²SCAN's large moments on Cr made several metals' volumes over 5% too large in our tests."], "caution": "Some of these results are doubtful; see the notes after them.", "values": {"magnetic_order": "antiferromagnetic", "kind_of_order_is_decided_in_this_method": true, "net_moment_μB_per_formula_unit": 0.0, "site_moments_μB": {"Cr1": [2.76, -2.76], "Cr2": [2.73, -2.73], "Rh1": [0.04, -0.04], "Rh2": [0.14, -0.14]}, "with_spin_orbit": {"sizes_of_spin_moments_μB": {"Cr": 2.74}}, "without_it_on_the_same_k_points": {"sizes_of_spin_moments_μB": {"Cr": 2.74}}, "list_of_orders": [{"order": "the ground state's order (spins opposed in all of the Cr1–Cr1 pairs at 2.69 Å, all of the Cr2–Cr2 pairs at 2.76 Å and none at 3.56 Å)", "energy_meV_per_magnetic_atom": -218}, {"order": "spins opposed in none of the Cr1–Cr1 pairs at 2.69 Å, all of the Cr2–Cr2 pairs at 2.76 Å and none at 3.56 Å", "energy_meV_per_magnetic_atom": -198}, {"order": "spins opposed in all of the Cr1–Cr1 pairs at 2.69 Å, half of the Cr2–Cr2 pairs at 2.76 Å and all at 3.56 Å", "energy_meV_per_magnetic_atom": -168}, {"order": "parallel spins", "energy_meV_per_magnetic_atom": 0}]}, "structure": {"cell": {"a": 8.364, "b": 3.817, "c": 8.046, "beta": 107.25}, "sites": [["Cr", "4i", -0.0042, 0, 0.6711], ["Cr", "4i", 0.335, 0, 0.108], ["Rh", "2a", 0, 0, 0], ["Rh", "4i", 0.3341, 0, 0.4432], ["Ir", "4i", 0.3285, 0, 0.7762]], "relaxed_in": "r²SCAN", "starting_structure": "a calculated one from the Alexandria database"}, "ground_state": {"method": "r²SCAN", "program": "dft", "energy_above_hull_meV_per_atom": 32}, "notes_on_the_results": {"notes": ["By their coarse meshes of k-points, the list's energies can be several meV off.", "Spins are opposed in all of the Cr2–Cr2 pairs at 2.69 Å and in all of the Cr1–Cr2 pairs at 2.70 Å.", "This is the lowest state found from 28 collinear starts. The list's distances and energies, per Cr, are from rougher runs with fewer k-points, on the structure relaxed from parallel spins. With the two compared states relaxed and with the full k-points, this state lies 244 meV per Cr below parallel spins. The list leaves out further states, from −163 up."]}}